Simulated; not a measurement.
{"formula": "Ni15RhAl4", "space_group": "P4/mmm", "property": "relaxed structure and formation energy", "method": {"name": "r²SCAN", "program": "dft", "known_error": "On magnetic metals in our tests, it missed measured formation enthalpies by 0.08 eV per atom and volumes by 2% on average. Its competing phases and elements may have used any of our builds. Put on one zero, their energies agreed within 0.13 meV per atom in nine of ten, but about one magnetic run in fifty ended in another state."}, "notes": ["A learned potential took the relaxation's first steps, and DFT finished it. No distortion of lower symmetry was looked for, except any that an order of spins or orbitals brings, so the crystal may be unstable against one.", "The hull is built from a list of measured and predicted phases of these elements, in the same method. Most of those were relaxed by a learned potential and then loosely by DFT, which in a few left the potential's cell as it was.", "In our tests the cohesive energies of 22 transition metals missed by 0.4 eV per atom on average, and a compound carries its elements' errors in proportion.", "The states at the Fermi level are averaged over about 0.1 eV.", "A label such as Ni1 counts that element's sites, in the structure's order.", "The formation energy is relative to ferromagnetic fcc Ni, fcc Rh and fcc Al.", "Our list of phases has no other structure of this formula, so none was compared.", "The calculation leaves out spin–orbit coupling, which is strong on Rh, and can change or remove the moments, and with them the order and any gap.", "r²SCAN can give a metal moments that are too large, or that the real one lacks, and can choose the wrong order."], "structure": {"cell": {"a": 3.542, "c": 17.67}, "sites": [["Ni", "1a", 0, 0, 0], ["Ni", "2e", 0, 0.5, 0.5], ["Ni", "2g", 0, 0, 0.2018], ["Ni", "2g", 0, 0, 0.4005], ["Ni", "4i", 0, 0.5, 0.1022], ["Ni", "4i", 0, 0.5, 0.3015], ["Rh", "1c", 0.5, 0.5, 0], ["Al", "2h", 0.5, 0.5, 0.2035], ["Al", "2h", 0.5, 0.5, 0.4012]], "relaxed_in": "r²SCAN", "before_relaxation": {"source": "a calculated one from the Alexandria database", "space_group": "P4/mmm", "cell": {"a": 3.574, "c": 17.886}, "sites": [["Ni", "1a", 0, 0, 0], ["Ni", "2e", 0, 0.5, 0.5], ["Ni", "2g", 0, 0, 0.201], ["Ni", "2g", 0, 0, 0.3999], ["Ni", "4i", 0, 0.5, 0.1022], ["Ni", "4i", 0, 0.5, 0.301], ["Rh", "1c", 0.5, 0.5, 0], ["Al", "2h", 0.5, 0.5, 0.2035], ["Al", "2h", 0.5, 0.5, 0.4011]]}}, "values": {"formation_energy_eV_per_atom": -0.329, "energy_above_hull_meV_per_atom": 42, "cohesive_energy_eV_per_atom": 4.81, "band_gap_eV": 0.0, "states_at_fermi_level_per_eV_per_atom": 0.72, "unenhanced_sommerfeld_coefficient_mJ_per_K2_per_mol_of_atoms": 1.7, "density_g_per_cm3": 8.18, "volume_Å3_per_atom": 11.08, "magnetic_order": "ferromagnetic", "kind_of_order_is_decided_in_this_method": true, "net_moment_μB_per_formula_unit": 7.01, "dimensions_of_bonding": 3, "is_polar": false, "nearest_neighbours_Å": {"Ni–Al": 2.48, "Ni–Ni": 2.49, "Ni–Rh": 2.5}, "neighbours": {"Ni1": "4 Rh at 2.50 Å and 8 Ni at 2.53 Å [cuboctahedron]", "Ni2, Ni3, Ni4 and Ni6": "4 Al at 2.48 to 2.50 Å and 8 Ni at 2.49 to 2.50 Å [cuboctahedron]", "Ni5": "8 Ni (6 at 2.50 and 2 at 2.53 Å), 2 Al at 2.52 Å and 2 Rh at 2.53 Å [cuboctahedron]", "Rh": "12 Ni (4 at 2.50 and 8 at 2.53 Å) [cuboctahedron]", "Al1 and Al2": "12 Ni at 2.48 to 2.52 Å [cuboctahedron]"}, "shortest_distances_of_other_pairs_Å": {"Al–Al": 3.49, "Rh–Rh": 3.54, "Rh–Al": 3.6}, "lowest_mixture_of_other_formulas": [{"formula": "Ni3Al", "space_group": "Pm-3m", "share_of_atoms": 0.6, "formation_energy_eV_per_atom": -0.424, "structure_is_from": "the Materials Project"}, {"formula": "Ni", "share_of_atoms": 0.3}, {"formula": "RhAl", "space_group": "Pm-3m", "share_of_atoms": 0.1, "formation_energy_eV_per_atom": -1.167, "structure_is_from": "the Materials Project"}], "energy_above_that_mixture_meV_per_atom": 42}, "notes_on_the_results": {"notes": ["The relaxed crystal is itself among the listed phases, one from Alexandria."]}, "run_times": {"relaxation_and_ground_state": ["The learned potential PET-OMat, first guess at the structure, which DFT may not use (20 atoms): 10 s on 4 vCPUs (Intel Xeon).", "r²SCAN single point, 2 runs (20 atoms): 48 s (50 k-points, spin-polarised) and 50 s (256 k-points, light settings) on 4 vCPUs (Intel Xeon).", "r²SCAN single point, 53 runs (spin-polarised): from 9 s (20 atoms, 256 k-points, light settings) to 4.6 min (40 atoms, 128 k-points, light settings) on 16 vCPUs, summing to 37 min.", "r²SCAN relaxation, 2 runs (20 atoms, 256 k-points, spin-polarised, 5 steps): 26 to 31 s each on 16 vCPUs (AMD EPYC).", "r²SCAN single point with band energies (20 atoms, 968 k-points, bands at 130 k-points, spin-polarised): 1.7 min on 16 vCPUs (AMD EPYC).", "Together these used 11 vCPU-hours."]}}